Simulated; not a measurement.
{"formula": "ZrNb2Mn3", "space_group": "P4/mmm", "property": "plasma frequency and Fermi velocity", "method": {"name": "r²SCAN", "program": "The DFT code and BoltzTraP2 26.3.1", "known_error": "In our tests on 28 metals, its plasma frequencies missed the measured ones by 13% in the median and were mostly too high, most of all in the magnets Fe and FeSn, at 1.7 and 2.6 times the measured."}, "notes": ["BoltzTraP2 interpolated the bands from 3234 irreducible k-points. The sums over the Fermi surface are at 300 K, without spin–orbit coupling. The plasma frequency is Drude's, unscreened. All electrons are taken to have one mean free path λ, which isn't calculated. Correlations that make electrons heavier are left out.", "These are the figures of the magnetic order that is given, and can change much with that order.", "The remaining notes are on the crystal's structure and ground state.", "r²SCAN can give a metal moments that are too large, or that the real one lacks, and can choose the wrong order.", "r²SCAN's large moments on Mn made several metals' volumes over 5% too large in our tests."], "caution": "The crystal's structure or ground state is in some doubt; see the notes after the results.", "values": {"plasma_frequency_eV": 4.54, "rms_fermi_velocity_1e5_m_per_s": 3.9, "resistivity_times_mean_free_path_1e-16_ohm_m2": 9.94, "lowest_plasma_frequency_eV": 2.39, "highest_plasma_frequency_eV": 5.3, "resistivity_times_mean_free_path_along_best_axis_1e-16_ohm_m2": 7.39, "resistivity_times_mean_free_path_along_worst_axis_1e-16_ohm_m2": 32.0, "spin_polarisation_of_current_percent": 3}, "structure": {"cell": {"a": 3.177, "c": 9.89}, "sites": [["Zr", "1a", 0, 0, 0], ["Nb", "2g", 0, 0, 0.3412], ["Mn", "1d", 0.5, 0.5, 0.5], ["Mn", "2h", 0.5, 0.5, 0.1978]], "relaxed_in": "r²SCAN", "starting_structure": "a calculated one from the Alexandria database"}, "ground_state": {"method": "r²SCAN", "program": "dft", "energy_above_hull_meV_per_atom": 148, "magnetic_order": "ferrimagnetic", "kind_of_order_is_decided_in_this_method": false}, "notes_on_the_results": {"notes": ["The plasma frequency is 5.30 eV in the ab plane and 2.39 along c, with a root mean square of 4.54.", "The resistivity times λ is 7.39 × 10⁻¹⁶ Ω m² in the ab plane and 32.0 along c, with a harmonic mean of 9.94.", "The mean plasma frequency is 3.26 eV for the majority spin and 3.16 eV for the minority spin, which add in squares. In these sums the two spins have 0.29 and 0.57 states per eV and atom, with root-mean-square velocities of 4.80 and 3.34 × 10⁵ m/s. With one relaxation time, the current's spin polarisation is 3%, in favour of the majority spin.", "The remaining notes are on the crystal's structure and ground state.", "The magnetic order is undecided, since the lowest states are too close to rank with confidence."]}, "run_times": {"this_property": ["r²SCAN single point with band energies (6 atoms, 864 k-points, bands at 84 k-points, spin-polarised): 26 s on 4 vCPUs (AMD EPYC).", "r²SCAN single point with band energies, 13 runs (6 atoms, 864 k-points, spin-polarised): from 11 s (bands at 207 k-points) to 18 s (bands at 647 k-points) on 16 vCPUs (AMD EPYC), summing to 3.3 min.", "BoltzTraP2, band interpolation and Boltzmann transport, 4 runs (6 atoms, 15 bands): from 8 s (84 irreducible k-points) to 18 s (1,200 irreducible k-points) on 4 vCPUs (AMD EPYC), summing to 46 s.", "BoltzTraP2, band interpolation and Boltzmann transport (6 atoms, 15 bands, 3,234 irreducible k-points): 1.9 min on 32 vCPUs (AMD EPYC).", "Together these used 2.0 vCPU-hours."]}}